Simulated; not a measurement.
{"formula": "Li3Pa2PuSe6", "space_group": "C2/m", "property": "Bader charges", "method": {"name": "r²SCAN, with Bader's analysis of the density", "program": "our DFT code", "known_error": "In our tests on over 100 crystals, our DFT code's and VASP's mean charges of an element differed by 0.01 e in the median, and by about 0.3 e at most, in perchlorates, where our DFT code's match a calculation with all the electrons."}, "notes": ["A Bader charge is not an oxidation state: in a salt it's usually smaller, and in an alloy it also counts how the atoms share the space.", "Our own script averages the atoms' charges, and gives any maximum of the density on a bond between two like atoms of a non-metal or metalloid to those atoms.", "The values leave out spin–orbit coupling.", "The remaining notes are on the crystal's structure and ground state.", "Few compounds of Pa have been made, so a missing competing phase is likelier than usual.", "A partly filled 5f shell has several states in r²SCAN, and a calculation can end in one that is up to 0.1 eV per atom above the lowest, with another gap and another ranking of the magnetic orders.", "The ground state's moments on protactinium and plutonium are the spins alone, without the orbital moments that spin–orbit coupling brings. The real moments on protactinium and plutonium, and their order, may be quite different, or they may vanish.", "r²SCAN puts the filled 5f levels of protactinium and plutonium too high and the empty ones too low, so the real gap may be much wider than r²SCAN's.", "The ground state's band edges weren't searched for again with spin–orbit coupling, so its gap with that may be too wide. The ground state's two gaps alone don't show whether spin–orbit coupling has inverted the bands.", "r²SCAN can choose the wrong magnetic order, or give one to a crystal that really has none."], "structure": {"cell": {"a": 7.033, "b": 12.168, "c": 7.056, "beta": 109.41}, "sites": [["Li", "2a", 0, 0, 0], ["Li", "4g", 0, 0.3335, 0], ["Pa", "4h", 0, 0.1657, 0.5], ["Pu", "2d", 0, 0.5, 0.5], ["Se", "4i", 0.2487, 0, 0.7634], ["Se", "8j", 0.2436, 0.1703, 0.2402]], "relaxed_in": "r²SCAN", "starting_structure": "a calculated one from the Alexandria database"}, "values": {"mean_charges_e": {"Li": 0.91, "Pa": 1.9, "Pu": 1.51, "Se": -1.34}, "mean_basin_volumes_Å3": {"Li": 4.1, "Pa": 22.1, "Pu": 22.0, "Se": 34.4}}, "ground_state": {"method": "r²SCAN", "program": "our DFT code", "energy_above_hull_meV_per_atom": 26, "magnetic_order": "antiferromagnetic"}, "run_times": {"this_property": ["Our DFT code, r²SCAN single point with Bader charges (24 atoms, 75 k-points, spin-polarised): 1.8 min on 16 vCPUs (Intel Xeon)."]}}